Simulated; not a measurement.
{"formula": "RuS2", "space_group": "Pa-3", "property": "an insulator's optical gap, which is its quasiparticle gap less the exciton's binding", "method": {"name": "G₀W₀ with the Wannier–Mott model, starting from the crystal as relaxed in r²SCAN", "program": "dft", "as_run": ["Optical gap by G₀W₀, with the Wannier–Mott model in place of the Bethe–Salpeter equation, in the DFT code, from r²SCAN's states on its structure from r²SCAN. Spin–orbit coupling, phonons and the ions' screening are left out."], "by_quantity": ["optical gap: G₀W₀ and the Wannier–Mott model, for the lowest exciton, which may be dark or indirect; estimated for the indirect exciton, with the direct one at 1.42 eV, and with the binding by the Wannier–Mott model"], "in_general": "The lowest singlet exciton's binding energy is taken off G₀W₀'s gap from r²SCAN. Spin–orbit coupling, phonons and the ions' screening are left out. The result missed 45 measured optical gaps above 3 eV by 0.4 eV on average, against HSE06's 0.8. It averaged 0.3 eV too low above 5 eV. Those tests extrapolated the basis, where this calculation takes the DFT code's correction for it, and their errors needn't hold where compact d or f levels form a band edge. The DFT code calculates the quasiparticle levels and solves the equation. Our own scripts extrapolate both in k-points, apply the DFT code's correction for the incomplete basis, subtract the binding from the gap, and use the Wannier–Mott formula for an exciton that is too wide.", "caveats": ["No parameter was fitted to measurement, but r²SCAN is G₀W₀'s usual start here because it came nearest to measured gaps in tests, which may have included this crystal."]}, "notes": ["Optical gap by G₀W₀, with the Wannier–Mott model in place of the Bethe–Salpeter equation, in the DFT code, from r²SCAN's states on its structure from r²SCAN. Spin–orbit coupling, phonons and the ions' screening are left out."], "caution": "Some of these results are doubtful; see the notes after them.", "structure": {"cell": {"a": 5.632}, "sites": [["Ru", "4a", 0, 0, 0], ["S", "8c", 0.3878, 0.3878, 0.3878]], "relaxed_in": "r²SCAN", "starting_structure": "a measured one from the Crystallography Open Database"}, "values": {"optical_gap_by_G₀W₀_and_the_Wannier–Mott_model_in_eV": "1.18 (estimated for the indirect exciton, with the direct one at 1.42 eV, and with the binding by the Wannier–Mott model)", "energy_of_the_lowest_direct_exciton_by_G₀W₀_and_the_Wannier–Mott_model_in_eV": 1.42, "excess_of_the_least_direct_gap_over_the_band_gap_by_G₀W₀_before_the_exciton_in_eV": 0.24, "binding_energy_of_the_exciton_that_the_optical_gap_counts_in_eV": "0.03 (by the Wannier–Mott model)", "band_gap_by_G₀W₀_before_the_exciton_in_eV": 1.21, "is_found_to_have_a_dark_or_weak_lowest_exciton_with_no_bright_line_within_0.4_eV_(counted_as_no_if_its_brightness_isn't_calculated)": false}, "notes_on_the_results": {"notes": ["Band gap by G₀W₀: 1.21 eV, indirect, from a point near k = (0.45, 0, 0) to Γ. The least direct gap is 1.45 eV, at Γ. Here k is in the reciprocal axes of the conventional cell.", "The bands' curvature at r²SCAN's least direct gap suggests an exciton with a radius of 19 Å, too wide for the equation's k-meshes, so the equation wasn't tried. The Wannier–Mott model stands in, with r²SCAN's masses and an electronic permittivity of 14.47 by perturbation theory. It gives a binding energy of 0.03 eV. The exciton's brightness isn't calculated.", "Optical gap: 1.18 eV, with a numerical error of about 0.25 eV. That error's share from the basis isn't measured for this crystal, but is taken as 40% of G₀W₀'s correction for it, and at least 0.25 eV. The optical gap is an estimate of the indirect exciton's energy. Only the direct exciton is calculated, which lies at 1.42 eV, and the indirect one is taken to be bound as strongly. Light makes an indirect exciton only with a phonon, so absorption begins weakly.", "The compact d levels of Ru converge very slowly with the basis in GW, so where they form a band edge, the gap rests on the DFT code's correction for that basis, and may be off by a few tenths of an eV. But its accuracy isn't established for Ru, where the error may be larger."], "on_the_method": {"caveats": ["The bands' curvature at r²SCAN's least direct gap suggests an exciton with a radius of 19 Å, too wide for the equation's k-meshes, so the equation wasn't tried. The Wannier–Mott model stands in, with r²SCAN's masses and an electronic permittivity of 14.47 by perturbation theory. It gives a binding energy of 0.03 eV.", "The optical gap is an estimate of the indirect exciton's energy.", "The compact d levels of Ru converge very slowly with the basis in GW, so where they form a band edge, the gap rests on the DFT code's correction for that basis, and may be off by a few tenths of an eV. But its accuracy isn't established for Ru, where the error may be larger."], "uncertainty_of_the_calculation": {"optical gap": "0.25 eV"}}}, "run_times": {"this_calculation": ["G₀W₀@r²SCAN quasiparticle energies with their ground state, 2 runs (12 atoms, 462 bands, 100 eV screening cutoff): 1.9 min (32 k-points) and 3.0 min (54 k-points) on 4 vCPUs (AMD EPYC).", "G₀W₀@r²SCAN quasiparticle energies without the basis correction, with their ground state (12 atoms, 54 k-points, 462 bands, 100 eV screening cutoff): 26 s on 4 vCPUs (Intel Xeon).", "G₀W₀@r²SCAN quasiparticle energies with the basis correction, with their ground state (12 atoms, 54 k-points, 297 bands, 100 eV screening cutoff): 26 s on 4 vCPUs (Intel Xeon).", "r²SCAN single point with band energies, 2 runs (12 atoms): 3 s (128 k-points, bands at 8 k-points) and 9 s (250 k-points, bands at 53 k-points) on 4 vCPUs (AMD EPYC).", "r²SCAN DFPT permittivity and Born charges with their ground state (12 atoms, 250 k-points, 360-point k-mesh for the field's response in a reduced basis, 896-point k-mesh for the sum of the electric susceptibility): 4.8 min on 16 vCPUs (Intel Xeon).", "Together these used 1.7 vCPU-hours."]}}